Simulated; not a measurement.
{"formula": "K2BaCe3O8", "space_group": "R3m", "property": "relaxed structure and formation energy", "method": {"name": "r²SCAN", "program": "dft", "known_error": "On oxides and halides in our tests, it missed measured formation enthalpies by 0.07 eV per atom and volumes by 1% on average. Its competing phases and elements may have used any of our builds. Put on one zero, their energies agreed within 0.13 meV per atom in nine of ten, but about one magnetic run in fifty ended in another state."}, "notes": ["A learned potential took the relaxation's first steps, and DFT finished it. No distortion of lower symmetry was looked for, except any that an order of spins or orbitals brings, so the crystal may be unstable against one.", "The hull is built from a list of measured and predicted phases of these elements, in the same method. Most of those were relaxed by a learned potential and then loosely by DFT, which in a few left the potential's cell as it was.", "A label such as K1 counts that element's sites, in the structure's order.", "The formation energy is relative to bcc K, bcc Ba, fcc Ce and O₂ molecules.", "Our list of phases has no other structure of this formula, so none was compared.", "The gap in r²SCAN is typically 20 to 30% too narrow, by our tests."], "structure": {"cell": {"a": 7.176, "c": 18.325}, "sites": [["K", "3a", 0, 0, 0], ["K", "3a", 0, 0, 0.3793], ["Ba", "3a", 0, 0, 0.6154], ["Ce", "9b", 0.1677, 0.8323, 0.8321], ["O", "3a", 0, 0, 0.2277], ["O", "3a", 0, 0, 0.7681], ["O", "9b", 0.1443, 0.8557, 0.1085], ["O", "9b", 0.187, 0.813, 0.5601]], "relaxed_in": "r²SCAN", "before_relaxation": {"source": "a calculated one from the Alexandria database", "space_group": "R3m", "cell": {"a": 7.22, "c": 18.515}, "sites": [["K", "3a", 0, 0, 0], ["K", "3a", 0, 0, 0.38], ["Ba", "3a", 0, 0, 0.6163], ["Ce", "9b", 0.1679, 0.8321, 0.8323], ["O", "3a", 0, 0, 0.2273], ["O", "3a", 0, 0, 0.7686], ["O", "9b", 0.144, 0.856, 0.1089], ["O", "9b", 0.1869, 0.8131, 0.5598]]}}, "values": {"formation_energy_eV_per_atom": -3.066, "energy_above_hull_meV_per_atom": 88, "cohesive_energy_eV_per_atom": 5.81, "band_gap_eV": 2.54, "gap_is_direct": false, "least_direct_gap_eV": 2.58, "density_g_per_cm3": 4.66, "volume_Å3_per_atom": 19.46, "magnetic_order": "none", "dimensions_of_bonding": 3, "is_polar": true, "nearest_neighbours_Å": {"Ce–O": 2.2, "Ba–O": 2.54, "K–O": 2.61}, "neighbours": {"K1": "6 O (3 at 2.67 and 3 at 2.68 Å)", "K2": "4 O (3 at 2.61 and 1 at 2.78 Å) [KO₄ tetrahedron, angles 102 to 116°]", "Ba": "4 O (3 at 2.54 and 1 at 2.80 Å) [BaO₄ tetrahedron, uneven bonds, angles 105 to 114°]", "Ce": "6 O at 2.20 to 2.39 Å [CeO₆ octahedron, angles 77 to 103°]", "O1": "3 Ce at 2.35 Å and 1 K at 2.78 Å", "O2": "3 Ce at 2.39 Å and 1 Ba at 2.80 Å", "O3": "2 Ce at 2.20 Å (108° apart) and 2 K at 2.61 and 2.68 Å", "O4": "2 Ce at 2.26 Å (106° apart), 1 Ba at 2.54 Å and 1 K at 2.67 Å"}, "shortest_distances_of_other_pairs_Å": {"Ce–Ce": 3.56, "K–Ce": 3.66}, "lowest_mixture_of_other_formulas": [{"formula": "K2CeO3", "space_group": "C2/m", "share_of_atoms": 0.429, "formation_energy_eV_per_atom": -2.642, "structure_is_by_analogy": true}, {"formula": "BaCeO3", "space_group": "Pnma", "share_of_atoms": 0.357, "formation_energy_eV_per_atom": -3.428, "structure_is_from": "the Materials Project"}, {"formula": "CeO2", "space_group": "Fm-3m", "share_of_atoms": 0.214, "formation_energy_eV_per_atom": -3.718, "structure_is_from": "the Materials Project"}], "energy_above_that_mixture_meV_per_atom": 88}, "notes_on_the_results": {"notes": ["Through its 4 O, Ba shares corners with 9 Ce. Through its 6 O, Ce shares edges with 4 Ce, and corners with 3 Ba. That count leaves out K.", "No moments survive from a start with parallel spins.", "The band gap is indirect, from a point near k = (0.23, 0.38, 1) to the zone-boundary point k = (0, 0, 1.5). The least direct gap lies at a point near k = (0.23, 0.38, 1). Here k is in the reciprocal axes of the conventional cell."]}, "run_times": {"relaxation_and_ground_state": ["The learned potential PET-MAD, first guess at the structure, which DFT may not use (14 atoms): 22 s on 4 vCPUs (Intel Xeon).", "r²SCAN single point, 2 runs (14 atoms): 22 s (50 k-points, spin-polarised) and 24 s (162 k-points) on 4 vCPUs (Intel Xeon).", "r²SCAN relaxation (14 atoms, 50 k-points, 5 steps): 27 s on 4 vCPUs (Intel Xeon).", "r²SCAN single point with band energies, 2 runs (14 atoms, 50 k-points): 13 s (bands at 17 k-points) and 28 s (bands at 33 k-points) on 4 vCPUs (Intel Xeon).", "Together these used 9.1 vCPU-minutes."]}}